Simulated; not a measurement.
{"material": "amorphous Co₆₀Fe₂₁Nb₁₂Ta₇", "nominal_atomic_percent": {"Co": 60.0, "Fe": 21.0, "Nb": 12.0, "Ta": 7.0}, "how_its_cells_were_made": "The learned potential PET-OMat-S 1.0 cooled 4 melts of about 100 atoms (starting temperature 1700 to 1900 K) at 15 to 120 K/ps, with its pressure corrected to DFT's, to 45% of their starting temperature, and then to 300 K in a few ps. VASP, in r²SCAN at one k-point, with collinear spin from a ferromagnetic start, then relaxed each glass's atoms and volume at 0 K. So fast a quench leaves more disorder than a real glass has, and the composition may really crystallise or unmix.", "cell": "Number 3 of 3. One cell's values scatter about the glass's.", "atoms_in_the_cell": {"Co": 61, "Fe": 21, "Nb": 12, "Ta": 7}, "structure": {"method": "A learned potential's quench, relaxed in r²SCAN by VASP.", "cubic_cell_side_angstrom": 10.773, "positions_angstrom": {"Co": [[6.56, 5.01, 10.43], [3.32, 0.35, 6.75], [1.27, 10.11, 7.0], [8.26, 7.53, 8.71], [6.27, 4.54, 3.9], [1.45, 5.15, 3.54], [3.93, 1.13, 9.19], [7.13, 1.49, 1.2], [5.22, 1.75, 7.14], [2.29, 4.45, 1.28], [6.0, 10.59, 3.01], [3.81, 7.52, 9.14], [9.52, 2.46, 0.72], [5.08, 6.52, 3.17], [9.77, 4.22, 6.92], [10.0, 10.54, 5.5], [3.0, 6.53, 2.06], [0.41, 9.11, 1.12], [4.72, 3.94, 6.05], [3.47, 0.63, 2.98], [4.16, 5.17, 10.11], [4.33, 9.18, 2.06], [7.53, 1.62, 7.89], [7.95, 0.92, 3.93], [4.6, 9.64, 10.23], [3.55, 9.79, 4.69], [8.51, 6.35, 6.7], [1.24, 4.4, 7.87], [2.14, 9.29, 2.84], [6.17, 0.98, 9.67], [5.24, 3.47, 8.72], [10.51, 3.75, 4.59], [7.79, 9.96, 8.49], [7.44, 6.87, 4.21], [1.7, 2.6, 3.48], [4.89, 0.64, 0.98], [0.17, 4.5, 10.41], [1.24, 8.64, 5.26], [7.84, 9.38, 4.1], [6.62, 8.2, 2.35], [5.48, 10.34, 7.89], [7.63, 7.14, 0.08], [7.85, 0.06, 6.26], [10.56, 6.26, 8.27], [0.55, 6.2, 1.41], [1.54, 0.26, 4.58], [9.71, 5.72, 3.27], [1.75, 7.49, 7.45], [3.09, 2.71, 7.36], [5.22, 2.83, 0.15], [5.07, 4.62, 1.57], [3.65, 1.86, 4.98], [10.55, 9.66, 3.48], [0.98, 0.66, 2.2], [6.11, 8.39, 9.04], [10.26, 1.58, 3.78], [5.51, 2.32, 2.7], [3.31, 2.41, 1.55], [5.6, 10.64, 5.48], [5.44, 8.45, 4.37], [9.01, 5.06, 0.85]], "Fe": [[2.19, 4.09, 5.62], [0.79, 7.45, 3.27], [0.01, 3.87, 2.15], [9.52, 7.87, 4.83], [7.16, 5.78, 2.07], [0.84, 8.97, 9.42], [2.56, 8.28, 0.53], [0.01, 0.41, 10.49], [2.93, 9.68, 8.66], [1.53, 1.03, 8.73], [8.61, 5.23, 9.15], [8.51, 0.81, 10.06], [10.04, 6.98, 10.42], [5.71, 6.1, 5.71], [7.63, 3.06, 10.11], [9.92, 0.31, 7.99], [8.97, 2.24, 5.82], [9.32, 9.27, 10.19], [1.09, 2.36, 0.55], [6.1, 6.22, 8.36], [8.37, 4.79, 4.97]], "Nb": [[9.06, 7.86, 2.05], [8.16, 3.24, 2.75], [3.55, 5.49, 7.54], [6.88, 9.68, 0.47], [7.06, 8.39, 6.42], [0.83, 1.99, 6.28], [7.26, 4.04, 7.29], [4.2, 8.36, 6.79], [5.11, 7.13, 0.51], [1.88, 6.22, 9.88], [0.35, 6.04, 5.74], [9.12, 0.07, 1.82]], "Ta": [[3.08, 6.88, 4.72], [2.51, 0.05, 0.35], [3.82, 4.13, 3.62], [2.67, 3.33, 9.7], [9.99, 8.58, 7.31], [6.35, 2.33, 5.04], [10.11, 2.75, 8.91]]}}, "density": {"method": "The volume that VASP's r²SCAN gave after the learned potential's quench.", "known_error": "Against 31 measured amorphous metals it was 3% high on average, and its root-mean-square error in a change was 9%.", "g_per_cm3": 9.49}}